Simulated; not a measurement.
{"reaction": "PtI → Pt + I", "what": "Loss of I from platinum monoiodide as a radical, in the gas", "about": "Each species is calculated as one uncharged molecule in vacuum, in its lowest form found, whatever its form in a real solid, liquid or vapour. Molecules are chosen to fill series, and some have never been made.", "series": ["Loss of I from MI as a radical, in the gas", "Loss of X from PtX as a radical, in the gas", "Loss of I from PtIₙ as a radical, in the gas"], "method": {"program": "The DFT code, in Gaussian basis sets, with all electrons and scalar relativity (X2C).", "structures": "Shapes, conformers and spins were searched with the learned potential OrbMol-v2. The lowest few of each spin were then relaxed in PBE0-D3(BJ), which also gave the harmonic vibrations. That used x2c-TZVPPall on C and H, and the energies' basis on other atoms.", "energies": "Single points on those structures, each with a search for lower electronic states, in x2c-TZVPPall (quadruple zeta from K on) with added diffuse functions, and with no counterpoise correction. Open shells are unrestricted, and so is a singlet where that lowers it. Each species has the spin that is lowest in ωB97M-V, which is the main method. ωB97M(2) is a double hybrid. Its second-order term can fail badly for a partly filled d shell, above all in the first row.", "CCSD(T)": "On restricted Hartree–Fock orbitals, in x2c-TZVPPall, plus MP2's change on going to x2c-QZVPPall with added diffuse functions. Hf to Hg instead have cc-pwCVTZ-PP and cc-pwCVQZ-PP, with core potentials. The valence is correlated, with any shells just under it, and the rest is frozen. It isn't extrapolated to a complete basis. Where CCSD(T)'s reference wasn't Hartree–Fock's lowest determinant, both runs of MP2 kept that reference, by maximum overlap. ", "thermal_terms": "An ideal gas at 1 bar, of rigid rotors with PBE0-D3(BJ)'s unscaled harmonic vibrations. The entropy of modes under about 100 cm⁻¹ is damped by Grimme's formula. Only one conformer counts, so entropies and free energies of floppy molecules are rough. All the methods share these terms, and the spin–orbit shift.", "charges_and_bond_orders": "Intrinsic charges and spin populations come from the DFT code's own form of intrinsic atomic orbitals, and bond orders are Wiberg–Mayer indices in similar orbitals.", "spin_orbit_coupling": "Only degenerate radicals' first-order lowering is counted, from their PBE0 orbitals, or for a free atom from the DFT code's built-in PBE atom."}, "check_against_measurements": "This reaction counts as unchecked, as the check had too few cases like it. On 30 measured transition metals' bond enthalpies (nearly all to F, Cl or methyl, and none of them to Zr or Hf), ωB97M-V is off by a mean of 18 kJ/mol (4.8%), and passes the marks that were set beforehand.", "check_of_the_search": "Of 139 random reactions that were searched again, with 2.5 times the effort and other random starts, 0 of 263 species and 2 of 32 saddles came out over 4 kJ/mol lower. The largest fall in a barrier was 41 kJ/mol (13%). The reaction enthalpies moved by a mean of 0.1 kJ/mol (0.04%). That leaves out 1 whose repeat hadn't ended.", "doubts": ["PtI has a degenerate ground state, whose spin–orbit lowering (about 27 kJ/mol to first order) is treated only roughly, and may be missed in part or wholly. Every method shares that error.", "Pt has a degenerate ground state, whose spin–orbit lowering (about 50 kJ/mol to first order) is treated only roughly, and may be missed in part or wholly. Every method shares that error.", "Some of these results are doubtful; see the notes after them."], "products_less_reactants": {"enthalpy_at_298_K_kJ_per_mol": {"ωB97M-V": 213.2, "PBE0-D3(BJ)": 231.9, "r²SCAN-D4": 251.4, "ωB97M(2)": 232.6, "CCSD(T)": 231.0}, "agreement": "The 5 values agree on its sign. They span 38 kJ/mol, or 18% of ωB97M-V's.", "its_parts_kJ_per_mol": {"ωB97M-V electronic energy": 266.7, "spin–orbit shift": -54.5, "PBE0-D3(BJ) zero-point energy": -1.4, "heating to 298 K": 2.4}, "PBE0-D3(BJ)_entropy_at_298_K_J_per_mol_K": 97, "ωB97M-V_Gibbs_energy_at_1_bar_kJ_per_mol": {"298 K": 184, "500 K": 164, "700 K": 144}, "D3(BJ)_dispersion's_part_of_PBE0's_value_kJ_per_mol": 4.5}, "the_broken_bond_in_PBE0-D3(BJ)": {"ligand": "I", "distances_Å": {"Pt–I": 2.414}, "bond_order": 1.28, "relaxed_force_constant_N_per_m": 233, "ligand's_intrinsic_charge_e": -0.1, "ligand's_Bader_charge_e": -0.01, "electronic_energy_to_part_the_unrelaxed_fragments_kJ_per_mol": 284, "their_relaxation_afterwards_kJ_per_mol": {"the rest": 0, "the ligand": 0}}, "ceilings_on_the_rate": {"method": "A rough ceiling, as no path was searched: the equilibrium constant, times the rate at which the two products would rejoin if every collision of hard spheres 5 Å across did so, and at most kT/h. A barrier to rejoining, a change of spin or the need to line up makes the real rate lower, perhaps by powers of ten. It's the forward rate alone, in the high-pressure limit, so a small molecule at a reactor's pressure can be far slower, and a surface far faster. The rates aren't checked against measurements, and an error of 10 kJ/mol changes one 8-fold at 300 °C. The methods share their entropies, whose error can be tenfold too, and isn't in the spread.", "200 °C": {"log10_of_the_rate_per_s": {"ωB97M-V": -8.8, "PBE0-D3(BJ)": -10.9, "r²SCAN-D4": -13.0, "ωB97M(2)": -10.9, "CCSD(T)": -10.8}, "spread_across_methods_in_powers_of_ten": 4.2, "in_ωB97M-V": {"set_by": "the products' parting", "ΔH_kJ_per_mol": 214, "log10_of_the_prefactor_of_exp(−ΔH/RT)_per_s": 14.8}}, "300 °C": {"log10_of_the_rate_per_s": {"ωB97M-V": -4.7, "PBE0-D3(BJ)": -6.4, "r²SCAN-D4": -8.2, "ωB97M(2)": -6.5, "CCSD(T)": -6.3}, "spread_across_methods_in_powers_of_ten": 3.5, "in_ωB97M-V": {"set_by": "the products' parting", "ΔH_kJ_per_mol": 214, "log10_of_the_prefactor_of_exp(−ΔH/RT)_per_s": 14.8}}, "400 °C": {"log10_of_the_rate_per_s": {"ωB97M-V": -1.8, "PBE0-D3(BJ)": -3.3, "r²SCAN-D4": -4.8, "ωB97M(2)": -3.4, "CCSD(T)": -3.2}, "spread_across_methods_in_powers_of_ten": 3.0, "in_ωB97M-V": {"set_by": "the products' parting", "ΔH_kJ_per_mol": 215, "log10_of_the_prefactor_of_exp(−ΔH/RT)_per_s": 14.8}}}, "species": [{"species": "PtI", "name": "platinum monoiodide", "formula": "IPt", "spin": "doublet", "⟨S²⟩_in_ωB97M-V": 0.755, "spins_tried": ["doublet", "quartet"], "starts_relaxed": {"by the learned potential": 14, "by DFT, until clearly higher": 2}, "in_PBE0-D3(BJ)": {"bonds_to_the_centre": [{"ligand": "I", "count": 1, "distances_Å": {"Pt–I": 2.414}, "bond_order": 1.28, "relaxed_force_constant_N_per_m": 233, "ligand's_intrinsic_charge_e": -0.1}], "centre's_charge_e": {"intrinsic": 0.1, "Bader": 0.01}, "centre's_intrinsic_spin_population": 0.73, "dipole_moment_D": 1.83, "highest_filled_level_eV": -6.75, "orbital_gap_eV": 2.43, "zero_point_energy_kJ_per_mol": 1.4, "entropy_at_298_K_J_per_mol_K": 275, "strongest_harmonic_infrared_bands_[cm⁻¹,km/mol]": [[227, 5]], "atoms_Å": "Pt 0.000 0.000 0.000; I -2.384 0.052 -0.375"}}, {"species": "Pt", "name": "platinum atom", "formula": "Pt", "spin": "triplet", "⟨S²⟩_in_ωB97M-V": 2.002, "spins_tried": ["singlet", "triplet"], "electronic_energies_of_other_low_spins_over_this_one_kJ_per_mol": {"broken-symmetry singlet (a mixture of spins, with ⟨S²⟩ = 0.64 in ωB97M-V)": {"ωB97M-V": 9.6, "PBE0-D3(BJ)": 20.0, "r²SCAN-D4": 14.2, "ωB97M(2)": 17.5}}, "in_PBE0-D3(BJ)": {"centre's_intrinsic_spin_population": 2.0, "dipole_moment_D": 0.0, "highest_filled_level_eV": -6.65, "orbital_gap_eV": 2.85, "zero_point_energy_kJ_per_mol": 0.0, "entropy_at_298_K_J_per_mol_K": 191, "atoms_Å": "Pt 0.000 0.000 0.000"}}, {"species": "I", "name": "iodine atom", "formula": "I", "smiles": "[I]", "spin": "doublet", "⟨S²⟩_in_ωB97M-V": 0.753}], "notes_on_the_results": {"doubts": ["In ωB97M-V the broken-symmetry singlet (a mixture of spins, with ⟨S²⟩ = 0.64 in ωB97M-V) of Pt is only 10 kJ/mol higher, which is too little to be sure of its spin.", "The DFT code warned of PtI in ωB97M-V (unstable start), so that method's value is less sure.", "The DFT code warned of PtI in ωB97M(2) (unstable start), so that method's value is less sure.", "The DFT code warned of PtI in r²SCAN-D4 (unstable start), so that method's value is less sure.", "The DFT code warned of PtI in CCSD(T) (reference not lowest), so that method's value is less sure."]}, "run_times": ["search over shapes, conformers and spins, with the learned potential OrbMol-v2 (2 atoms): 7 s on 4 vCPUs (Intel Xeon).", "PBE0-D3(BJ) relaxations and vibrations, in the DFT code, 3 runs (1 to 2 atoms): 6 to 444 s each on 4 vCPUs (AMD EPYC).", "single points in four functionals, with PBE0's charges and bond orders, in the DFT code, 4 runs (1 to 2 atoms): 7 to 323 s each on 4 vCPUs (AMD EPYC).", "PBE0 single points without and with spin–orbit coupling, in the DFT code, 3 runs (1 to 2 atoms): 4 to 35 s each on 4 vCPUs (AMD EPYC).", "CCSD(T) in a triple-zeta basis, and MP2 in a quadruple-zeta one, in the DFT code, 2 runs (2 atoms): 109 to 114 s each on 8 vCPUs (AMD EPYC, Intel Xeon).", "CCSD(T) in a triple-zeta basis, and MP2 in a quadruple-zeta one, in the DFT code, 2 runs (1 atoms): 5 to 24 s each on 4 vCPUs (AMD EPYC).", "PBE0-D3(BJ) single points of the two unrelaxed fragments, in the DFT code (1 atoms): 20 s on 4 vCPUs (AMD EPYC)."]}